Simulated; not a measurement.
{"formula": "Rb3TeO4F", "space_group": "P-43m", "property": "electric field gradients and quadrupole couplings", "method": {"name": "r²SCAN", "program": "dft", "known_error": "In our tests on 74 crystals, 83 quadrupole couplings of various elements lay typically 10% from the measured ones, and within 25% four times in five, though small ones can be far off."}, "notes": ["The gradients are for atoms at rest. Vzz is the tensor's principal value of largest size. A coupling is the size of eQVzz/h, for the isotope's tabulated quadrupole moment Q (Stone, IAEA, INDC(NDS)-0833, 2021).", "Spin–orbit coupling is left out, which can move the gradients at and beside Te. In our tests it moved some heavy elements' by next to nothing, and Bi's in Bi₂Se₃ by over half.", "The remaining notes are on the crystal's structure and ground state.", "The gap in r²SCAN is typically 20 to 30% too narrow, by our tests."], "structure": {"cell": {"a": 5.896}, "sites": [["Rb", "3c", 0, 0.5, 0.5], ["Te", "1a", 0, 0, 0], ["O", "4e", 0.1783, 0.1783, 0.1783], ["F", "1b", 0.5, 0.5, 0.5]], "relaxed_in": "r²SCAN", "starting_structure": "a calculated one, made by putting other elements into a structure from the Materials Project or the Crystallography Open Database and relaxing it with the learned potential PET-OMat"}, "values": {"sites": {"Rb": {"Vzz_1e21_V_per_m2": -1.93, "asymmetry": 0.0, "Vzz_axis": "along ⟨100⟩ (towards a neighbouring F)", "isotope": "87Rb", "quadrupole_coupling_size_MHz": 6.25, "highest_NQR_line_MHz": 3.12}, "Te": {"Vzz_1e21_V_per_m2": 0.0}, "O": {"Vzz_1e21_V_per_m2": 14.4, "asymmetry": 0.0, "isotope": "17O", "quadrupole_coupling_size_MHz": 8.88, "highest_NQR_line_MHz": 2.66}, "F": {"Vzz_1e21_V_per_m2": 0.0}}}, "ground_state": {"method": "r²SCAN", "program": "dft", "energy_above_hull_meV_per_atom": 18, "magnetic_order": "none"}, "notes_on_the_results": {"notes": ["Among the atoms of Rb, Vzz lies along 3 different directions."]}, "run_times": {"this_property": ["r²SCAN single point with electric field gradients (9 atoms, 256 k-points): 10 s on 4 vCPUs (Intel Xeon)."]}}